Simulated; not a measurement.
{"formula": "Ga2SeS2", "space_group": "I4_1md", "property": "surface energy and band edges", "of": {"face": "(1 0 1)", "terminations": ["half a plane of Se, with S at 0.63 Å beneath it as cut", "half a plane of Se, with Ga at 0.75 Å beneath it as cut"]}, "method": {"name": "r²SCAN+rVV10 on a slab", "program": "dft"}, "notes": ["The cut leaves half of one plane on each side, and a face that ends in a whole plane can have very different values.", "The cut breaks 2.3 Ga–S (2.28 Å) and 2.3 Ga–Se (2.35 Å) bonds per nm², for the two new faces together.", "The slab's two sides differ, so its energy and stress are their means, and any pair of numbers is in the order of the terminations.", "The slab is bare and stoichiometric. A learned potential (PET-OMat) chose its cut.", "The remaining notes are on the crystal's structure and ground state.", "The gap in r²SCAN+rVV10 is typically 20 to 30% too narrow, by our tests."], "caution": "Some of these results are doubtful; see the notes after them.", "values": {"mean_surface_energy_J_per_m2": null, "ionisation_energy_eV": null, "electron_affinity_eV": null}, "structure": {"cell": {"a": 6.854, "c": 10.354}, "sites": [["Ga", "8b", 0, 0.2292, 0], ["Se", "4a", 0, 0, 0.6108], ["S", "8b", 0, 0.252, 0.2198]], "relaxed_in": "r²SCAN+rVV10", "starting_structure": "a calculated one from the Open Quantum Materials Database", "slab": {"atoms": 80, "thickness_A": 22.9, "surface_cell": {"a": 7.09, "b": 12.01, "gamma": 92.2}}}, "ground_state": {"method": "r²SCAN+rVV10", "program": "dft", "energy_above_hull_meV_per_atom": 9, "magnetic_order": "none"}, "notes_on_the_results": {"notes": ["As cut, the slab has an electric field inside, from a polar cut or from charge that passes between its sides, and it wasn't relaxed. Another termination of this face needn't have one. Such a field tilts a slab's levels, and makes its energy depend on its thickness. So its figures are unreliable, and none is given as a value."], "on_the_method": {"known_error": "None applies, since it gives no value."}}, "run_times": {"this_property": ["The learned potential PET-OMat, first guess at the structure, which DFT may not use (10 atoms): 8 s on 4 vCPUs (AMD EPYC).", "The learned potential PET-OMat, screening and relaxations of candidate slabs, 5 runs (at most 128 atoms): from 1.7 min (1 face) to 6.3 min (12 faces) on 16 vCPUs, summing to 15 min.", "r²SCAN+rVV10 relaxation in a fixed cell, 2 runs (9 k-points, cell with vacuum): 28 s (30 atoms, 6 steps) and 55 s (50 atoms, 7 steps) on 16 vCPUs (AMD EPYC).", "r²SCAN+rVV10 single point, 23 runs: from 13 s (20 atoms, 36 k-points) to 11 min (120 atoms, 20 k-points, cell with vacuum) on 16 vCPUs, summing to 55 min.", "r²SCAN+rVV10 single point, 7 runs: from 12 s (10 atoms, 48 k-points) to 85 s (30 atoms, 4 k-points, cell with vacuum) on 4 vCPUs, summing to 4.0 min.", "r²SCAN+rVV10 single point with band energies (50 atoms, 9 k-points, bands at 20 k-points, cell with vacuum): 81 s on 16 vCPUs (Intel Xeon).", "r²SCAN+rVV10 single point with band energies, 2 runs (10 atoms, bands at 1 k-point): 19 s (3×3×3 k-mesh) and 24 s (75 k-points) on 4 vCPUs (Intel Xeon).", "HSE06 single point with band energies (10 atoms, 75 k-points, bands at 1 k-point): 20 s on 16 vCPUs (AMD EPYC).", "HSE06 single point (30 atoms, 4 k-points, cell with vacuum): 28 s on 16 vCPUs (AMD EPYC).", "Together these used 20 vCPU-hours.", "These runs were for 8 cuts of its faces together."]}}